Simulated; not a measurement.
{"material": "amorphous Hf₀.₉Zr₀.₁O₂ on 4H-SiC", "family": "amorphous insulators on GaN and silicon carbide", "design": {"channel": "4H-SiC", "host": "Hf", "guest": "Zr", "share": 0.1, "nitrogen": 0}, "what": "band alignment of amorphous Hf₀.₉Zr₀.₁O₂ on 4H-SiC(0001)", "method": "The line-up is the mean of 10 stacks in r²SCAN, and the insulator's edges are the median of 6 vibrating cells in dielectric-dependent PBE0. All were quenched with the learned potential PET-MAD. The channel's edges are HSE06's, with spin–orbit coupling. The code is our DFT code, but for the channel's lattice and spin–orbit shift and the permittivity, which are VASP's. The interfaces are abrupt, with no interlayer. A stack has a gap if r²SCAN gives it over 0.3 eV at its one k-point. The others are averaged in, and the barriers are unsound if they are the majority. The optical permittivity is from r²SCAN in VASP.", "check_against_measurements": {"summary": "Barriers for holes were compared with 18 photoemission values from three groups, mostly of simple oxides on GaN. A change of insulator within one group's values was 0.63 eV off, against 1.03 eV for predicting no change, but among the metal oxides alone it was hardly better than predicting no change. Barriers for electrons failed the same check (1.6 eV off, no better than no change), and oxynitrides, the interface's own dipole and the other properties are unchecked.", "properties": {"barrier for holes": {"bar": "missed, with an error in a change of 0.63 eV, where 0.5 was allowed and predicting no change gives 1.03", "least_change_taken_as_resolved": "0.65 eV"}}, "failed": {"barrier for electrons": "an error in a change of 1.63 eV, against a bar of 0.50 and 1.60 for predicting no change"}}, "known_limit": "Against 12 measured cases on GaN and SiC, ten of this method's conduction edges were within about 0.8 eV, as often high as low. MgO's was about 3 eV too low, and that of an oxide of Al and Ti 1.5 eV too high. So a change in the barrier for electrons between insulators was no better than predicting none.", "caveats": ["By our own rule, a cell is partly crystallised if its cations' strongest Bragg peak is over half a perfect crystal's. Glassy ones have 0.15 to 0.4 of it, and some lie between.", "The hybrid's gaps of these glasses can miss those of real films by about 2 eV either way. Silica's is 9.9 eV against a measured 8.9 (Afanas'ev and Stesmans, 2000), and MgO's barriers on GaN are 2.3 eV for holes and 0.1 for electrons, against a measured 1.2 and 2.8 (Supardan and colleagues, 2019)."], "against_photoemission": "This very pair wasn't compared. In the check's HfO₂ on 4H-SiC, the insulator's conduction edge over the channel's valence edge is 0.23 eV above one group's measured value, and the barrier for holes is 0.57 eV above one group's measured value. This design may miss by another amount.", "percent_of_stacks_with_a_gap": 100.0, "channel_gap_ev": 3.137, "values": {"electron_barrier_ev": 0.935, "hole_barrier_ev": 2.053, "insulator_gap_ev": 6.125, "density_g_cm3": 8.398, "optical_permittivity": 4.052}, "standard_errors_of_sampling": {"electron_barrier_ev": 0.095, "hole_barrier_ev": 0.09, "insulator_gap_ev": 0.081, "density_g_cm3": 0.101, "optical_permittivity": 0.05}, "partly_crystallised_but_counted_with_the_rest": {"stacks": "0 of 10", "cells_of_the_glass": "0 of 6"}, "definitions": "The barrier for holes is the channel's valence edge less the insulator's, and that for electrons is the insulator's conduction edge less the channel's. By our own rule, the glass's valence edge passes over one filled level for every 20 anions, which in oxides usually puts it 0.2 to 0.7 eV under the highest, and with nitrogen can put it further. Its conduction edge passes over up to as many empty levels that are spread over fewer than ten atoms.", "run_times": ["r²SCAN and HSE06 on the channel's crystal in our DFT code (8 atoms): 8 s on 16 vCPUs (Intel Xeon).", "melt, quench and vibrations of the glass with PET-MAD, 6 runs (99 atoms): 1,699 to 2,197 s each on 4 vCPUs (AMD EPYC).", "r²SCAN relaxation of the glass in our DFT code, 6 runs (99 atoms): 256 to 1,039 s each on 16 vCPUs (AMD EPYC, Intel Xeon).", "levels of the glass in our DFT code, once with HSE06 and twice with dielectric-dependent PBE0, 6 runs (99 atoms): 452 to 1,726 s each on 16 vCPUs (AMD EPYC, Intel Xeon).", "melt and quench of the insulator on the channel with PET-MAD, 10 runs (273 atoms): 716 to 1,701 s each on 16 vCPUs (AMD EPYC, Intel Xeon).", "r²SCAN relaxation of the stack in our DFT code, 10 runs (369 atoms): 267 to 666 s each on 16 vCPUs (AMD EPYC, Intel Xeon)."]}